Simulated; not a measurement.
{"formula": "Tl3AsSe3", "space_group": "R3m", "property": "relaxed structure and ground state", "method": {"name": "r²SCAN", "program": "ABINIT 10.8.3", "in_general": "The crystal is relaxed with density functional theory in ABINIT, a plane-wave PAW code, using r²SCAN, a meta-GGA functional, with spin. DFT starts from a learned potential's guess (PET-MAD or PET-OMat) where that lies near the starting structure, and from the starting structure too where the guess goes far. A few collinear magnetic orders are tried wherever a moment survives, and the relaxation keeps the starting symmetry unless such an order lowers it. All this is at 0 K, for perfectly ordered crystals, without zero-point energy, spin–orbit coupling, a Hubbard U or long-range dispersion forces. ABINIT's PAW files are the JTH set, which was made with PBE.", "caveats": ["Spin–orbit coupling, which is left out, may narrow this gap. In our tests on 202 insulators with thallium, pooled over methods from PBE and r²SCAN to hybrids and G₀W₀, it took 0.15 eV off the gap in the median, and up to 1.0."]}, "values": {"volume_Å3_per_atom": 30.14, "density_g_per_cm3": 7.28, "formation_energy_eV_per_atom": -0.389, "band_gap_eV": 1.01, "least_direct_gap_eV": 1.01, "magnetic_order": "none"}, "structure": {"cell": {"a": 10.081, "c": 7.191}, "sites": [["Tl", "9b", 0.1316, 0.8684, 0], ["As", "3a", 0, 0, 0.5855], ["Se", "9b", 0.124, 0.876, 0.4411]], "relaxed_in": "r²SCAN", "starting_structure": "a calculated one from the Materials Project", "before_relaxation": {"space_group": "R3m", "cell": {"a": 10.11, "c": 7.133}, "sites": [["Tl", "9b", 0.1321, 0.8679, 0], ["As", "3a", 0, 0, 0.5914], ["Se", "9b", 0.1235, 0.8765, 0.4455]]}}, "notes_on_the_results": {"notes": ["Relaxed Tl₃AsSe₃: space group R3m, 7 atoms in the primitive cell, 30.14 Å³ per atom, 7.28 g/cm³", "Neighbours: Tl has 5 Se (3 at 3.17 and 2 at 3.59 Å) [1 more Se at 4.02 Å]. As has 3 Se at 2.40 Å [AsSe₃ trigonal pyramid]. Se has 1 As at 2.40 Å and 5 Tl (3 at 3.17 and 2 at 3.59 Å). The shortest Tl–As distance is 3.76 Å and Tl–Tl 3.92 Å.", "Formation energy: −0.389 eV per atom, from hcp Tl (space group P6_3/mmc), black As (space group Cmce, not its usual form) and trigonal Se (space group P3_121).", "Magnetism: no moments survive from a start with parallel spins.", "Band gap (r²SCAN): 1.01 eV, direct, at the zone-boundary point k = (0, 1, 0.5). Spin–orbit coupling, which is left out, may narrow this gap. In our tests on 202 insulators with thallium, pooled over methods from PBE and r²SCAN to hybrids and G₀W₀, it took 0.15 eV off the gap in the median, and up to 1.0. Here k is in the reciprocal axes of the conventional cell."]}, "run_times": {"this_calculation": ["ABINIT, r²SCAN single point (7 atoms, 3×3×3 k-mesh, spin-polarised, light settings): 78 s on 16 vCPUs (AMD EPYC).", "The learned potential PET-OMat, finite-difference Hessian to precondition DFT's relaxation, 2 runs (7 atoms): 8 to 11 s each on 4 vCPUs (AMD EPYC).", "ABINIT, r²SCAN relaxation, 2 runs (7 atoms, 4 steps): 3.6 min (3×3×3 k-mesh) and 8.2 min (5×5×5 k-mesh) on 16 vCPUs.", "ABINIT, r²SCAN single point with band energies (7 atoms, 54 k-points, bands at 53 k-points): 2.5 min on 16 vCPUs (Intel Xeon).", "Together these used 4.2 vCPU-hours."]}}